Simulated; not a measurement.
{"formula": "C12H20Ge2O2", "space_group": "P2_1/c", "property": "orbital make-up of the electronic states", "method": {"name": "r²SCAN+rVV10, with Löwdin's projections of the states", "program": "our DFT code", "known_error": "In our tests on 61 crystals, our DFT code and VASP agreed within 0.05 eV on a centre and 1 point on a share nine times in ten, but another choice of orbitals often changes a share by 10 to 60% of itself, and typically moves a centre by 0.1 eV, or by 0.3 for an early metal's d and 0.7 for a metal's p."}, "notes": ["Our DFT code projects the states on free atoms' orbitals, made orthogonal by Löwdin's method, and our own script averages over energy, so counts and shares are approximate.", "A shell's centre is the mean energy of the middle 80% of its filled states, over all its element's atoms, and its marks are the means around their 10% and 90% points. Its count includes its share of the bonds, so a formally empty shell has one too.", "Energies are from the valence-band top, and states are counted down to −12 eV, or −17 for Ge 4s. A shell may have gaps between its marks, so its centre is a mean and needn't be a level. Weight in a distant band can pull a mark far out, and the centre too.", "The shares of the highest filled and the lowest empty state are means over any states that are degenerate with them. Those within 0.3 eV can differ, since a flatter band nearby can outweigh that state.", "The rest of the states lies in shells that aren't named, such as most elements' outer s, or in no orbital, as between the atoms."], "caution": "Some of these results are doubtful; see the notes after them.", "structure": {"cell": {"a": 6.681, "b": 10.928, "c": 11.616, "beta": 121.83}, "sites": [["Ge", "4e", 0.1787, 0.2185, 0.2466], ["H", "4e", -0.0187, 0.7271, 0.605], ["H", "4e", 0.032, 0.0955, 0.5914], ["H", "4e", 0.1066, 0.6347, 0.1912], ["H", "4e", 0.2136, 0.7247, 0.7773], ["H", "4e", 0.2776, 0.5647, 0.4276], ["H", "4e", 0.2877, 0.0586, 0.7504], ["H", "4e", 0.3151, 0.1409, 0.6278], ["H", "4e", 0.479, 0.0726, 0.4246], ["H", "4e", 0.38, 0.6823, 0.1214], ["H", "4e", 0.521, 0.2242, 0.4887], ["C", "4e", 0.0659, 0.0925, 0.105], ["C", "4e", 0.0554, 0.7267, 0.2022], ["C", "4e", 0.1489, 0.5408, 0.4542], ["C", "4e", 0.2056, 0.1277, 0.6708], ["C", "4e", 0.2253, 0.0545, 0.0591], ["C", "4e", 0.4826, 0.1689, 0.4012], ["O", "4e", 0.4183, 0.1043, 0.106]], "relaxed_in": "r²SCAN+rVV10", "starting_structure": "a measured one from the Crystallography Open Database"}, "values": {"filled_shells": {"Ge 4s": {"electrons_per_atom": 1.0, "centre_eV": -8.33, "lower_mark_eV": -12.9, "upper_mark_eV": -5.7}, "Ge 4p": {"electrons_per_atom": 1.9, "centre_eV": -3.28, "lower_mark_eV": -11.3, "upper_mark_eV": -1.1}, "H 1s": {"electrons_per_atom": 0.7, "centre_eV": -5.49, "lower_mark_eV": -11.7, "upper_mark_eV": -2.9}, "C 2p": {"electrons_per_atom": 3.1, "centre_eV": -3.97, "lower_mark_eV": -7.5, "upper_mark_eV": -1.3}, "O 2p": {"electrons_per_atom": 4.5, "centre_eV": -3.55, "lower_mark_eV": -6.7, "upper_mark_eV": -0.6}}, "shares_within_0.3_eV_of_the_valence_band_top_percent": {"O 2p": 43, "C 2p": 40, "Ge 4p": 9, "H 1s": 6, "the rest": 3}, "shares_within_0.3_eV_of_the_conduction_band_bottom_percent": {"C 2p": 61, "O 2p": 37, "the rest": 2}, "shares_of_the_highest_filled_state_percent": {"O 2p": 44, "C 2p": 40, "Ge 4p": 8, "H 1s": 6, "the rest": 2}, "shares_of_the_lowest_empty_state_percent": {"C 2p": 61, "O 2p": 36, "the rest": 2}}, "ground_state": {"method": "r²SCAN+rVV10", "program": "our DFT code", "energy_above_hull_meV_per_atom": 193, "magnetic_order": "none"}, "notes_on_the_results": {"notes": ["What a shell has below the lowest energy that is counted, as in the 2s bands of N, O and F, is left out, so its count can be short. That limit may run through a band here, so the marks and centres of Ge 4p and H 1s may depend on it.", "The remaining notes are on the crystal's structure and ground state.", "In our tests on crystals of molecules, so narrow a gap in r²SCAN+rVV10 was typically 25 to 40% narrower than HSE06's, which may itself be too narrow."]}, "run_times": {"this_property": ["Our DFT code, r²SCAN+rVV10 single point with density of states (72 atoms, 36 k-points, 270-point k-mesh for the density of states): 3.2 min on 16 vCPUs (Intel Xeon)."]}}